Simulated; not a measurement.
{"formula": "KCrP2S7", "space_group": "C2", "property": "phonon spectrum", "method": {"name": "harmonic phonons by finite displacements in r²SCAN", "program": "The DFT code for the forces and phonopy 4.13 for the interpolation, with our own scripts for the force constants and sums", "known_error": "In our tests of r²SCAN on magnetic insulators, mostly with a U, the highest optical frequency at Γ, without any longitudinal shift, was typically 1% from the measured one and at worst 35% (17 crystals), and the entropy, which lacks the spins' part, up to 22% too low (4)."}, "notes": ["The force constants are from frozen waves at 6 distinct wavevectors, on a superlattice that is at least 12 Å across.", "The LO–TO splitting is from Born charges and ε∞ found by perturbation theory with PBEsol+U, on the crystal as relaxed in PBEsol+U, with a U of 2.8 eV on Cr, so the longitudinal modes and the highest frequency are less sure than the rest.", "The optical frequencies at Γ are without the shift of the longitudinal modes.", "The sums over the modes are given whether or not the crystal survives to each temperature, and leave out anharmonicity, thermal expansion and the spins' part.", "An instability between the calculated wavevectors could be missed, as could a weak one to a uniform strain.", "The Debye temperature is that of a Debye spectrum with the same mean frequency, and can lie far from the usual one, which rests on the sound waves.", "The dispersion's lines are in the reciprocal axes of the conventional cell, and run from Γ up to the wave that doubles the primitive cell. A point with * is interpolated, which is least sure for the lowest branches, and can make a real mode imaginary. At ζ = 0 the longitudinal modes have their shift for that direction.", "Wavevectors q are in the reciprocal axes of the conventional cell.", "The remaining notes are on the crystal's structure and ground state.", "r²SCAN can choose the wrong magnetic order, or give one to a crystal that really has none."], "caution": "Some of these results are doubtful; see the notes after them.", "structure": {"cell": {"a": 8.581, "b": 9.698, "c": 6.406, "beta": 97.12}, "sites": [["K", "2a", 0, 0, 0], ["Cr", "2b", 0, 0.3949, 0.5], ["P", "4c", 0.2028, 0.7406, 0.5777], ["S", "2b", 0, 0.8685, 0.5], ["S", "4c", 0.1476, 0.5666, 0.7236], ["S", "4c", 0.1629, 0.3664, 0.2215], ["S", "4c", 0.1794, 0.2249, 0.6754]], "relaxed_in": "r²SCAN", "starting_structure": "a measured one from the Crystallography Open Database"}, "values": {"has_imaginary_modes": null, "highest_frequency_cm-1": 630, "optical_frequencies_at_gamma_cm-1": [29, 44, 73, 102, 107, 109, 123, 153, 156, 161, 188, 205, 206, 210, 234, 248, 262, 271, 290, 307, 307, 332, 397, 398, 460, 527, 580, 584, 593, 597], "highest_longitudinal_frequency_at_gamma_cm-1": 620, "frequencies_at_zone_boundary_cm-1": {"q = (1, 0, 1/2)": [16, 57, 61, 73, 83, 88, 90, 95, 125, 137, 138, 148, 167, 180, 187, 200, 237, 239, 245, 270, 272, 300, 307, 313, 316, 397, 397, 458, 527, 588, 589, 595, 621], "q = (0, 0, 1/2)": [25, 26, 43, 49, 66, 74, 98, 107, 110, 121, 151, 155, 158, 187, 206, 208, 209, 233, 248, 262, 271, 291, 306, 309, 332, 397, 397, 460, 526, 583, 585, 593, 605], "q = (1/2, 1/2, 1/2)": [34, 47, 55, 59, 78, 86, 95, 111, 115, 126, 141, 146, 153, 188, 202, 204, 212, 228, 249, 267, 285, 290, 304, 315, 329, 398, 401, 462, 528, 579, 593, 599, 612], "q = (1/2, 1/2, 0)": [42, 47, 47, 55, 70, 84, 99, 111, 118, 125, 140, 149, 156, 185, 201, 204, 212, 228, 251, 268, 285, 291, 305, 318, 332, 398, 404, 466, 529, 580, 588, 595, 618], "q = (1, 0, 0)": [42, 51, 54, 70, 75, 83, 91, 100, 125, 139, 140, 146, 166, 178, 187, 202, 237, 238, 246, 270, 271, 304, 306, 314, 319, 397, 399, 459, 529, 579, 590, 591, 630]}, "dispersion_cm-1": {"(ζ, 0, 0)": {"ζ = 0": [0, 0, 0, 29, 44, 78, 102, 107, 110, 123, 153, 156, 161, 188, 205, 207, 210, 234, 250, 263, 271, 307, 307, 310, 333, 398, 409, 472, 527, 580, 588, 593, 611], "ζ = 1/2*": [30, 44, 53, 63, 73, 92, 100, 114, 117, 120, 133, 141, 162, 184, 196, 204, 218, 228, 254, 262, 286, 294, 309, 312, 330, 396, 408, 470, 529, 578, 588, 595, 618], "ζ = 1": [42, 51, 54, 70, 75, 83, 91, 100, 125, 139, 140, 146, 166, 178, 187, 202, 237, 238, 246, 270, 271, 304, 306, 314, 319, 397, 399, 459, 529, 579, 590, 591, 630]}, "(0, ζ, 0)": {"ζ = 0": [0, 0, 0, 29, 54, 73, 102, 107, 109, 123, 153, 156, 161, 190, 205, 206, 210, 234, 248, 262, 278, 290, 307, 313, 331, 397, 398, 460, 529, 581, 584, 597, 620], "ζ = 1/2*": [22, 38, 51, 52, 71, 74, 98, 109, 118, 131, 133, 152, 159, 185, 195, 203, 232, 235, 247, 263, 275, 299, 306, 316, 324, 398, 399, 459, 529, 581, 586, 594, 624], "ζ = 1": [42, 51, 54, 70, 75, 83, 91, 100, 125, 139, 140, 146, 166, 178, 187, 202, 237, 238, 246, 270, 271, 304, 306, 314, 319, 397, 399, 459, 529, 579, 590, 591, 630]}, "(0, 0, ζ)": {"ζ = 0": [0, 0, 0, 37, 44, 74, 103, 107, 119, 123, 153, 156, 161, 188, 205, 206, 210, 234, 248, 263, 271, 290, 307, 307, 332, 397, 398, 460, 527, 580, 584, 593, 604], "ζ = 1/4*": [17, 18, 35, 44, 53, 71, 104, 107, 113, 123, 152, 155, 160, 187, 205, 207, 210, 233, 248, 263, 271, 291, 306, 308, 332, 397, 397, 460, 527, 582, 585, 593, 605], "ζ = 1/2": [25, 26, 43, 49, 66, 74, 98, 107, 110, 121, 151, 155, 158, 187, 206, 208, 209, 233, 248, 262, 271, 291, 306, 309, 332, 397, 397, 460, 526, 583, 585, 593, 605]}}, "density_of_states": {"bin_width_cm-1": 40, "percent_of_modes": [4, 12, 11, 10, 8, 10, 8, 11, 3, 4, 2, 3, 0, 3, 9, 3]}, "mean_frequency_cm-1": 257, "mean_frequency_by_element_cm-1": {"K": 68, "Cr": 227, "P": 404, "S": 246}, "debye_temperature_of_the_mean_frequency_K": 493, "widest_gap_cm-1": 61, "branch_groups": [{"branches": 25, "range_cm-1": [0, 334], "kinetic_energy_percent": {"S": 66, "K": 12, "Cr": 12}}, {"branches": 2, "range_cm-1": [395, 409], "kinetic_energy_percent": {"S": 85, "P": 14}}, {"branches": 1, "range_cm-1": [458, 472], "kinetic_energy_percent": {"S": 69, "P": 31}}, {"branches": 1, "range_cm-1": [526, 530], "kinetic_energy_percent": {"P": 54, "S": 46}}, {"branches": 4, "range_cm-1": [577, 630], "kinetic_energy_percent": {"P": 61, "S": 38}}], "zero_point_energy_meV_per_atom": 47.8, "vibrational_free_energy_meV_per_atom": {"50 K": 47, "100 K": 43, "200 K": 27, "298 K": 2, "600 K": -114, "1000 K": -326}, "vibrational_entropy_J_per_K_mol_atoms": {"50 K": 3.9, "100 K": 10.0, "200 K": 20.6, "298 K": 28.5, "600 K": 44.5, "1000 K": 56.8}, "isochoric_heat_capacity_J_per_K_mol_atoms": {"50 K": 6.0, "100 K": 11.9, "200 K": 18.4, "298 K": 21.3, "600 K": 23.9, "1000 K": 24.5}, "isochoric_specific_heat_at_298_K_J_per_g_K": 0.62, "mean_on_site_force_constant_N_per_m": {"K": 13, "Cr": 188, "P": 371, "S": 159}, "rms_displacement_along_one_axis_at_298_K_Å": null, "rms_displacement_along_one_axis_at_0_K_Å": null, "rms_displacement_by_axis_at_298_K_Å": null}, "ground_state": {"method": "r²SCAN", "program": "dft", "energy_above_hull_meV_per_atom": 0, "magnetic_order": "antiferromagnetic"}, "notes_on_the_results": {"notes": ["The zone's boundary is listed only where a wave doubles the cell. The softest mode there has 58% of its kinetic energy on K and 34% on S. K moves furthest.", "A mode at Γ or on the zone's boundary is too soft, beside the calculation's noise, to be sure of its frequency or that it's real, so the displacements are unsettled and may be far off, and the sums at 50 to 200 K are less sure than the rest.", "The forces are those of its calculated antiferromagnetic order at 0 K.", "The remaining notes are on the crystal's structure and ground state.", "Without a U, the gap in r²SCAN of a compound with moments on an open d shell can be several times too narrow."]}, "run_times": {"this_property": ["r²SCAN single point, 155 runs (spin-polarised): from 13 s (22 atoms, 64 k-points) to 53 s (44 atoms, 32 k-points) on 16 vCPUs (AMD EPYC), summing to 90 min.", "PBEsol+U single point (22 atoms, 20 k-points, spin-polarised): 20 s on 4 vCPUs (AMD EPYC).", "PBEsol+U single point (22 atoms, 84 k-points, spin-polarised): 14 s on 16 vCPUs (AMD EPYC).", "PBEsol+U relaxation (22 atoms, 20 k-points, spin-polarised, 7 steps): 17 s on 16 vCPUs (AMD EPYC).", "PBEsol+U single point with band energies, 2 runs (22 atoms, 84 k-points, spin-polarised): 29 s (bands at 35 k-points) and 47 s (bands at 75 k-points) on 16 vCPUs (AMD EPYC).", "PBEsol+U DFPT permittivity and Born charges with their ground state (22 atoms, 36 k-points, further k-points of its own for the field's response, spin-polarised): 66 s on 16 vCPUs (AMD EPYC).", "phonopy, phonon spectrum and thermal properties from given force constants (11 atoms): 3 s on 4 vCPUs (AMD EPYC).", "phonopy, phonon density of states from given force constants (11 atoms): 2 s on 4 vCPUs (AMD EPYC).", "phonopy, phonon dispersion from given force constants (11 atoms): 1 s on 4 vCPUs (AMD EPYC).", "Together these used 25 vCPU-hours."]}}